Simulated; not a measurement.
{"formula": "CsGeCl3", "space_group": "R3m", "property": "relaxed structure and ground state", "method": {"name": "r²SCAN0", "program": "dft", "in_general": "The crystal is relaxed with density functional theory in a plane-wave PAW code, using r²SCAN0, a hybrid of r²SCAN with a quarter of exact exchange, with spin. DFT starts from a learned potential's guess (PET-MAD or PET-OMat) where that lies near the starting structure, and from the starting structure too where the guess goes far. A few collinear magnetic orders are tried wherever a moment survives, and the relaxation keeps the starting symmetry unless such an order lowers it. All this is at 0 K, for perfectly ordered crystals, without zero-point energy, spin–orbit coupling, a Hubbard U or long-range dispersion forces. Here r²SCAN relaxes each crystal first and searches its magnetic orders. r²SCAN0 then relaxes it again on a coarser k-mesh, and its energy is corrected to the usual mesh by the change that r²SCAN shows between the two. In HSE06, where we tested it, that leaves an error of about 2 meV per atom in an insulator, and up to 20 in a metal. Where both functionals give a crystal no moments and a gap of over 0.15 eV, and r²SCAN shows that the coarser mesh displaces its structure, that is corrected in the same way.", "caveats": ["Here k is in the reciprocal axes of the conventional cell. r²SCAN0 is meant for wide gaps. In our tests, those that it put under 5 eV were 0.8 eV too wide on average."]}, "values": {"volume_Å3_per_atom": 32.79, "density_g_per_cm3": 3.16, "formation_energy_eV_per_atom": -1.527, "band_gap_eV": 3.94, "least_direct_gap_eV": 3.94, "magnetic_order": "none"}, "structure": {"cell": {"a": 7.772, "c": 9.402}, "sites": [["Cs", "3a", 0, 0, 0], ["Ge", "3a", 0, 0, 0.4852], ["Cl", "9b", 0.1473, 0.8527, 0.3515]], "relaxed_in": "r²SCAN0", "starting_structure": "a calculated one from the Materials Project", "before_relaxation": {"space_group": "R3m", "cell": {"a": 7.694, "c": 9.535}, "sites": [["Cs", "3a", 0, 0, 0], ["Ge", "3a", 0, 0, 0.4829], ["Cl", "9b", 0.1506, 0.8494, 0.351]]}}, "notes_on_the_results": {"notes": ["Relaxed CsGeCl₃: space group R3m, 5 atoms in the primitive cell, 32.79 Å³ per atom, 3.16 g/cm³", "Neighbours: Cs has 12 Cl (3 at 3.85, 3 at 3.88 and 6 at 3.90 Å) [CsCl₁₂ cuboctahedron]. Ge has 3 Cl at 2.35 Å [GeCl₃ trigonal pyramid]. Cl has 1 Ge at 2.35 Å and 4 Cs (1 at 3.85, 1 at 3.88 and 2 at 3.90 Å).", "Formation energy: −1.527 eV per atom, from bcc Cs (space group Im-3m), Ge (space group Fd-3m) and Cl₂ molecules.", "Magnetism: no moments.", "r²SCAN had relaxed the crystal to 32.40 Å³ per atom.", "Band gap (r²SCAN0): 3.94 eV, direct, at the zone-boundary point k = (0, 1, 0.5). On this structure r²SCAN's gap is 2.60 eV, and direct. Here k is in the reciprocal axes of the conventional cell. r²SCAN0 is meant for wide gaps. In our tests, those that it put under 5 eV were 0.8 eV too wide on average."]}, "run_times": {"this_calculation": ["r²SCAN single point, 4 runs (5 atoms): from 4 s (32 k-points) to 6 s (256 k-points) on 4 vCPUs (AMD EPYC), summing to 21 s.", "r²SCAN relaxation (5 atoms, 54 k-points, 3 steps): 5 s on 4 vCPUs (AMD EPYC).", "r²SCAN0 relaxation (5 atoms, 32 k-points, 6 steps): 17 s on 16 vCPUs (AMD EPYC).", "r²SCAN single point with band energies, 2 runs (5 atoms, 54 k-points): 4 s (bands at 17 k-points) and 6 s (bands at 69 k-points) on 4 vCPUs (AMD EPYC).", "r²SCAN0 single point (5 atoms, 54 k-points): 6 s on 16 vCPUs (AMD EPYC).", "Together these used 8.5 vCPU-minutes."]}}